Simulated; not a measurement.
{"formula": "Li2VBr2Cl2", "space_group": "Cmmm", "property": "Bader charges", "method": {"name": "r²SCAN+U (U = 1 eV on V), with Bader's analysis of the density", "program": "our DFT code", "known_error": "In our tests on over 100 crystals, our DFT code's and VASP's mean charges of an element differed by 0.01 e in the median, and by about 0.3 e at most, in perchlorates, where our DFT code's match a calculation with all the electrons."}, "notes": ["A Bader charge is not an oxidation state: in a salt it's usually smaller, and in an alloy it also counts how the atoms share the space.", "Our own script averages the atoms' charges, and gives any maximum of the density on a bond between two like atoms of a non-metal or metalloid to those atoms.", "The remaining notes are on the crystal's structure and ground state.", "In our tests on five chlorides and bromides, the gap in r²SCAN with a U was up to 1.5 eV too narrow.", "r²SCAN+U can choose the wrong magnetic order, or give one to a crystal that really has none."], "structure": {"cell": {"a": 7.399, "b": 10.869, "c": 3.703}, "sites": [["Li", "4e", 0.25, 0.25, 0], ["V", "2c", 0.5, 0, 0.5], ["Br", "4g", 0.2468, 0, 0], ["Cl", "4j", 0, 0.2688, 0.5]], "relaxed_in": "r²SCAN+U (U = 1 eV on V)", "starting_structure": "a calculated one, made by putting other elements into a structure from the Materials Project or the Crystallography Open Database and relaxing it with the learned potential PET-OMat"}, "values": {"mean_charges_e": {"Li": 0.92, "V": 1.37, "Br": -0.74, "Cl": -0.86}, "mean_basin_volumes_Å3": {"Li": 3.9, "V": 11.7, "Br": 34.0, "Cl": 30.6}}, "ground_state": {"method": "r²SCAN+U", "program": "our DFT code", "energy_above_hull_meV_per_atom": 10, "magnetic_order": "antiferromagnetic"}, "notes_on_the_results": {"notes": ["The remaining notes are on the crystal's structure and ground state.", "The crystal's relaxation began in space group C2/m with 7 atoms in the primitive cell, and ended within 0.03 Å of the higher symmetry of space group Cmmm."]}, "run_times": {"this_property": ["Our DFT code, r²SCAN+U single point with Bader charges (14 atoms, 128 k-points, spin-polarised): 29 s on 16 vCPUs (Intel Xeon)."]}}